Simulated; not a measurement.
{"formula": "SrCuO2(O2)", "space_group": "P-1", "property": "electronic permittivity and Born charges", "method": {"name": "HSE06 perturbation theory, with the ions held, on the structure from r²SCAN, in its magnetic order", "program": "dft", "known_error": "In our tests of HSE06 on 15 magnetic insulators, beside four in which it gave no value or didn't finish, the electronic permittivity was typically 6% from the measured one, and no crystal's mean error was much over 10%, except in two compounds of Eu, whose values were 20 and 51% too high."}, "notes": ["The indices and the reflectance, at normal incidence, hold well below the gap and above the vibrations, and the polarisability is by Clausius and Mossotti's relation. A single permittivity is a mean over directions, and the single index and the reflectance follow from the mean electronic permittivity. The principal indices are listed lowest first, and the birefringence is their spread.", "Tensors have x along a and y in the plane of a and b, and a Born tensor is that of the atom at its site's listed position, with a row for each direction of the field. An element's sites are numbered in the structure's order.", "The structure's stability wasn't tested in HSE06.", "The remaining notes are on the crystal's structure and ground state.", "r²SCAN can choose the wrong magnetic order, or give one to a crystal that really has none."], "caution": "Some of these results are doubtful; see the notes after them.", "structure": {"cell": {"a": 4.476, "b": 5.661, "c": 6.469, "alpha": 76.23, "beta": 87.42, "gamma": 86}, "sites": [["Sr", "2i", 0.217, 0.0728, 0.2131], ["Cu", "2i", 0.1937, 0.3979, 0.655], ["O", "2i", 0.0692, 0.707, 0.5089], ["O", "2i", 0.269, 0.1007, 0.8158], ["O", "2i", 0.2882, 0.5942, 0.1216], ["O", "2i", 0.4896, 0.5389, 0.7782]], "relaxed_in": "r²SCAN", "starting_structure": "a calculated one from the Alexandria database"}, "values": {"electronic_permittivity": 4.3, "refractive_index": 2.07, "principal_refractive_indices": [1.792, 1.981, 2.403], "birefringence": 0.611, "reflectance_below_the_gap": 0.122, "electronic_polarisability_Å3_per_formula_unit": 9.93, "electronic_permittivity_tensor": [[4.6, 0.04, 1.22], [0.04, 3.84, -0.31], [1.22, -0.31, 4.46]], "born_charges_e": [{"site": "Sr", "mean": 2.63, "tensor": [[2.56, 0.14, -0.11], [0.11, 2.81, -0.19], [-0.21, 0, 2.52]]}, {"site": "Cu", "mean": 1.76, "tensor": [[2.02, -0.05, 0.73], [-0.06, 1.36, -0.44], [1.01, -0.43, 1.9]]}, {"site": "O1", "mean": -1.58, "tensor": [[-1.56, 0.14, -0.26], [0.02, -1.55, 0.06], [-0.44, 0.3, -1.64]]}, {"site": "O2", "mean": -1.75, "tensor": [[-1.6, 0.34, -0.15], [0.28, -1.71, 0.73], [-0.02, 0.53, -1.94]]}, {"site": "O3", "mean": -0.66, "tensor": [[-1.29, 0.42, -0.33], [-0.36, -0.41, -0.17], [-0.11, 0.1, -0.29]]}, {"site": "O4", "mean": -0.39, "tensor": [[-0.13, -0.98, 0.13], [0.01, -0.49, 0.01], [-0.22, -0.5, -0.55]]}]}, "ground_state": {"method": "r²SCAN", "program": "dft", "energy_above_hull_meV_per_atom": 91, "magnetic_order": "antiferromagnetic"}, "notes_on_the_results": {"notes": ["Where the gap without exact exchange is narrow or closed, as it is here, HSE06's electronic permittivity can be far off.", "The remaining notes are on the crystal's structure and ground state.", "Against the structure on which the magnetic orders were first compared, the lowest one's relaxation strains the crystal by up to 3.5% and shifts atoms by up to 0.12 Å.", "Where a spin is spread over several atoms, as here, the gap in r²SCAN was typically about half of HSE06's in our tests."]}, "run_times": {"this_property": ["HSE06 single point (12 atoms, 60 k-points, spin-polarised): 57 s on 16 vCPUs (AMD EPYC).", "HSE06 DFPT permittivity and Born charges with their ground state (12 atoms, 60 k-points, further k-points of its own for the field's response, spin-polarised): 5.2 min on 32 vCPUs (AMD EPYC).", "Together these used 3.0 vCPU-hours."]}}